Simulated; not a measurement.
{"formula": "MoPd2Pt", "space_group": "I4/mmm", "property": "Bader charges", "method": {"name": "r²SCAN, with Bader's analysis of the density", "program": "our DFT code", "known_error": "In our tests on over 100 crystals, our DFT code's and VASP's mean charges of an element differed by 0.01 e in the median, and by about 0.3 e at most, in perchlorates, where our DFT code's match a calculation with all the electrons."}, "notes": ["A Bader charge is not an oxidation state: in a salt it's usually smaller, and in an alloy it also counts how the atoms share the space.", "Our own script averages the atoms' charges, and gives any maximum of the density on a bond between two like atoms of a non-metal or metalloid to those atoms.", "Electrons between the atoms, as in an electride, count as an atom's unless the density has a maximum there.", "The values leave out spin–orbit coupling."], "values": {"mean_charges_e": {"Mo": 1.11, "Pd": -0.23, "Pt": -0.66}, "mean_basin_volumes_Å3": {"Mo": 13.1, "Pd": 14.7, "Pt": 17.3}}, "structure": {"cell": {"a": 3.837, "c": 8.112}, "sites": [["Mo", "2a", 0, 0, 0], ["Pd", "4d", 0, 0.5, 0.25], ["Pt", "2b", 0, 0, 0.5]], "relaxed_in": "r²SCAN", "starting_structure": "a calculated one from the Alexandria database"}, "ground_state": {"method": "r²SCAN", "program": "our DFT code", "energy_above_hull_meV_per_atom": 75, "magnetic_order": "none"}, "run_times": {"this_property": ["Our DFT code, r²SCAN single point with Bader charges (4 atoms, 3,456 k-points): 31 s on 4 vCPUs (Intel Xeon)."]}}